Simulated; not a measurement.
{"formula": "KSb2O4H2Te2", "space_group": "R-3", "property": "spin–orbit splittings at the band edges", "method": {"name": "r²SCAN with spin–orbit coupling", "program": "dft", "known_error": "In our tests on 11 semiconductors with no atom heavier than tellurium, r²SCAN's split-off energies were typically 5% under the measured ones (in Carrier and Wei, arXiv:cond-mat/0403409), while its gaps are usually too narrow, and its spin splittings have had only one test against measurement (Sakano et al., arXiv:1205.3005)."}, "notes": ["The bands, and so the gap, were made self-consistent with spin–orbit coupling, with no atom moved.", "The crystal has an inversion, which with time reversal keeps every level twofold, so no band's spins are split.", "Coordinates of k are in the reciprocal axes of the conventional cell.", "The remaining notes are on the crystal's structure and ground state.", "With spin–orbit coupling a gap in r²SCAN is usually too narrow, so it needn't be nearer the real one than the gap without."], "caution": "The crystal's structure or ground state is in some doubt; see the notes after the results.", "structure": {"cell": {"a": 27.631, "c": 5.741}, "sites": [["K", "18f", 0.0369, 0.1424, 0.2225], ["Sb", "18f", 0.0172, 0.8025, 0.2598], ["Sb", "18f", 0.0952, 0.5604, 0.4248], ["O", "18f", 0.0288, 0.0818, 0.6661], ["O", "18f", 0.0493, 0.1846, 0.7575], ["O", "18f", 0.052, 0.8603, 0.0099], ["O", "18f", 0.0517, 0.86, 0.5104], ["H", "18f", 0.0046, 0.9364, 0.432], ["H", "18f", 0.0356, 0.12, 0.6976], ["Te", "18f", 0.0129, 0.6294, 0.3859], ["Te", "18f", 0.0202, 0.4627, 0.013]], "relaxed_in": "r²SCAN", "starting_structure": "a calculated one from the Materials Project"}, "values": {"r²SCAN_gap_without_the_coupling_eV": 0.7, "r²SCAN_gap_with_the_coupling_eV": 0.57, "valence_top_at": "zone-boundary point k = (0, 1, 0.5)", "conduction_bottom_at": "zone-boundary point k = (0, 1, 0.5)", "valence_spin_splitting_meV": 0, "valence_spin_splitting_coefficient_α_eV_Å": 0, "conduction_spin_splitting_meV": 0, "conduction_spin_splitting_coefficient_α_eV_Å": 0}, "ground_state": {"method": "r²SCAN", "program": "dft", "energy_above_hull_meV_per_atom": 0, "magnetic_order": "none"}, "notes_on_the_results": {"notes": ["Without the coupling, the valence edge at the zone-boundary point k = (0, 1, 0.5) has three levels within 311 meV. With it, the second pair of levels there lies 106 meV lower than the first, and the third 435 meV lower. The closest fit to one threefold level has a split-off energy of 238 meV. That doesn't count as a value, since levels so far apart may be unrelated, and fit by chance.", "Without the coupling, the conduction edge isn't a threefold level that lies clear of the other bands, so it gets no split-off energy.", "The remaining notes are on the crystal's structure and ground state.", "The ground state's band edges weren't searched for again with spin–orbit coupling, so its gap with that may be too wide.", "At its size, the gap in r²SCAN is typically 20 to 40% too narrow, by our tests, and can be under half the real one."]}, "run_times": {"this_property": ["r²SCAN+SOC single point with band energies (66 atoms, 20 k-points, with a search for the band edges over many further k-points): 1.7 min on 16 vCPUs (Intel Xeon)."]}}